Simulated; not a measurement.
{"formula": "ScVO3", "space_group": "Pnma", "property": "relaxed structure and formation energy", "method": {"name": "r²SCAN+U (U = 1 eV on V)", "program": "dft", "known_error": "On oxides and halides with a U in our tests, it missed measured formation enthalpies by 0.03 eV per atom and volumes by 1% on average. Its competing phases and elements may have used any of our builds. Put on one zero, their energies agreed within 0.13 meV per atom in nine of ten, but about one magnetic run in fifty ended in another state."}, "notes": ["A learned potential took the relaxation's first steps, and DFT finished it. No distortion of lower symmetry was looked for, except any that an order of spins or orbitals brings, so the crystal may be unstable against one.", "The hull is built from a list of measured and predicted phases of these elements, in the same method. Most of those were relaxed by a learned potential and then loosely by DFT, which in a few left the potential's cell as it was.", "The energies of the metals with a U, and of O₂, F₂ and Cl₂, each have a shift that is fitted to measured formation enthalpies.", "A label such as O1 counts that element's sites, in the structure's order.", "The formation energy is relative to hcp Sc (ferromagnetic in r²SCAN, unlike the real metal; the moments lower that metal by about 40 meV per Sc atom), V's fitted energy and O₂'s fitted energy.", "Our list of phases has no other structure of this formula, so none was compared.", "The relaxed crystal is itself among the listed phases, one from the Materials Project.", "In our tests on oxides, the gap in r²SCAN with a U missed measured ones by 0.5 eV on average, and was about as often too wide as too narrow.", "r²SCAN+U can choose the wrong magnetic order, or give one to a crystal that really has none."], "caution": "Some of these results are doubtful; see the notes after them.", "structure": {"cell": {"a": 5.336, "b": 7.692, "c": 5.035}, "sites": [["Sc", "4c", 0.0662, 0.25, 0.4787], ["V", "4a", 0, 0, 0], ["O", "4c", 0.43, 0.25, 0.6444], ["O", "8d", 0.1946, 0.5746, 0.6868]], "relaxed_in": "r²SCAN+U (U = 1 eV on V)", "before_relaxation": {"source": "a calculated one from the Materials Project", "space_group": "Pnma", "cell": {"a": 5.403, "b": 7.817, "c": 5.109}, "sites": [["Sc", "4c", 0.0613, 0.25, 0.4811], ["V", "4a", 0, 0, 0], ["O", "4c", 0.4255, 0.25, 0.6452], ["O", "8d", 0.1923, 0.5754, 0.6839]]}}, "values": {"formation_energy_eV_per_atom": -3.196, "energy_above_hull_meV_per_atom": 35, "band_gap_eV": 1.18, "gap_is_direct": false, "least_direct_gap_eV": 1.22, "density_g_per_cm3": 4.62, "volume_Å3_per_atom": 10.33, "magnetic_order": "antiferromagnetic", "kind_of_order_is_decided_in_this_method": true, "net_moment_μB_per_formula_unit": 0.0, "dimensions_of_bonding": 3, "is_polar": false, "nearest_neighbours_Å": {"V–O": 1.97, "Sc–O": 2.03}, "neighbours": {"Sc": "8 O (4 at 2.03 to 2.11, 2 at 2.37 and 2 at 2.79 Å) [1 more O at 3.22 Å]", "V": "6 O (4 at 1.97 and 2 at 2.09 Å) [VO₆ octahedron, angles 85 to 95°]", "O1": "2 Sc at 2.03 and 2.11 Å and 2 V at 2.09 Å", "O2": "2 V at 1.97 Å and 3 Sc (1 at 2.11, 1 at 2.37 and 1 at 2.79 Å)"}, "shortest_distances_of_other_pairs_Å": {"Sc–V": 3.01, "Sc–Sc": 3.52, "V–V": 3.67}, "lowest_mixture_of_other_formulas": [{"formula": "Sc2O3", "space_group": "Ia-3", "share_of_atoms": 0.5, "formation_energy_eV_per_atom": -3.946, "structure_is_from": "the Materials Project"}, {"formula": "V2O3", "space_group": "C2/c", "share_of_atoms": 0.5, "formation_energy_eV_per_atom": -2.517, "structure_is_from": "the Materials Project"}], "energy_above_that_mixture_meV_per_atom": 35}, "notes_on_the_results": {"notes": ["Through its 8 O, Sc shares faces with 2 V, edges with 4 Sc and 4 V, and corners with 6 Sc and 2 V. Through its 6 O, V shares faces with 2 Sc, edges with 4 Sc, and corners with 2 Sc and 6 V (V–O–V 134 to 137°).", "Occupations of the d shells' natural orbitals, out of 1 for each spin, with U = 1 eV on V: V, majority 0.97, 0.96, 0.29, 0.22, 0.18 and minority 0.23, 0.20, 0.11, 0.08, 0.07.", "The electrons with a U may settle in several states, and this is the lowest that a search found in this cell.", "The band gap is indirect, from a point near k = (0, 0.5, 0.4) to a point near k = (0, 0, 0.18). The least direct gap lies at a point near k = (0, 0, 0.28). Here k is in the reciprocal axes of the conventional cell."]}, "run_times": {"relaxation_and_ground_state": ["The learned potential PET-OMat, first guess at the structure, which DFT may not use (20 atoms): 8 s on 4 vCPUs (AMD EPYC).", "r²SCAN+U single point, 10 runs (20 atoms): from 11 s (24 k-points, spin-polarised, light settings) to 40 s (90 k-points, spin-polarised, light settings) on 4 vCPUs, summing to 3.6 min.", "r²SCAN+U single point, 21 runs (spin-polarised): from 10 s (20 atoms, 192 k-points) to 96 s (80 atoms, 32 k-points, light settings) on 16 vCPUs (AMD EPYC), summing to 10 min.", "r²SCAN+U search for the lowest filling of the orbitals, 2 runs (20 atoms, 18 k-points, spin-polarised, light settings): 14 to 85 s each on 4 vCPUs (AMD EPYC).", "r²SCAN+U relaxation, 2 runs (20 atoms, spin-polarised): 19 s (90 k-points, 5 steps) and 28 s (200 k-points, 4 steps) on 16 vCPUs (AMD EPYC).", "r²SCAN+U single point with band energies, 3 runs (20 atoms, 200 k-points, spin-polarised): from 15 s (bands at 15 k-points) to 20 s (bands at 98 k-points) on 16 vCPUs (AMD EPYC), summing to 52 s.", "Together these used 3.5 vCPU-hours."]}}